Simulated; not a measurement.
{"formula": "Pd3Cu2Ag3", "space_group": "Immm", "property": "electric field gradients and quadrupole couplings", "method": {"name": "r²SCAN", "program": "our DFT code", "known_error": "In our tests on 74 crystals, 83 quadrupole couplings of various elements lay typically 10% from the measured ones, and within 25% four times in five, though small ones can be far off."}, "notes": ["The gradients are for atoms at rest. Vzz is the tensor's principal value of largest size. A coupling is the size of eQVzz/h, for the isotope's tabulated quadrupole moment Q (Stone, IAEA, INDC(NDS)-0833, 2021). A site's number counts its element's sites in the structure's order."], "caution": "Some of these results are doubtful; see the notes after them.", "values": {"sites": {"Pd1": {"Vzz_1e21_V_per_m2": 1.94, "asymmetry": 0.2, "isotope": "105Pd", "quadrupole_coupling_size_MHz": 30.9, "highest_NQR_line_MHz": 9.21}, "Pd2": {"Vzz_1e21_V_per_m2": -1.26, "asymmetry": 0.7, "isotope": "105Pd", "quadrupole_coupling_size_MHz": 20.1, "highest_NQR_line_MHz": 5.58}, "Cu": {"Vzz_1e21_V_per_m2": -0.74, "asymmetry": 0.05, "Vzz_axis": "along c", "isotope": "63Cu", "quadrupole_coupling_size_MHz": 3.93, "highest_NQR_line_MHz": 1.97}, "Ag1": {"Vzz_1e21_V_per_m2": -1.46, "asymmetry": 0.38}, "Ag2": {"Vzz_1e21_V_per_m2": 2.15, "asymmetry": 0.68}}}, "structure": {"cell": {"a": 3.942, "b": 4.026, "c": 14.999}, "sites": [["Pd", "2a", 0, 0, 0], ["Pd", "4j", 0.5, 0, 0.3628], ["Cu", "4i", 0, 0, 0.2503], ["Ag", "2c", 0.5, 0.5, 0], ["Ag", "4j", 0.5, 0, 0.1337]], "relaxed_in": "r²SCAN", "starting_structure": "a calculated one from the Alexandria database"}, "ground_state": {"method": "r²SCAN", "program": "our DFT code", "energy_above_hull_meV_per_atom": 36, "magnetic_order": "none"}, "notes_on_the_results": {"notes": ["By Löwdin's projections, Cu's d orbitals hold 9.81 electrons, and dxy + dx²−y² − (dxz + dyz)/2 − dz² is 0.00, with z along the axis of Vzz. These counts move charge from anions to cations, so they compare only between sites with like neighbours, and to about 0.03 electron. A positive imbalance makes Vzz more positive, but uneven p orbitals, which aren't counted, often outweigh it.", "The gradient at Pd1 and Pd2 is what is left of large parts that cancel. In our repeats of gradients over 0.3 × 10²¹ V/m² that passed our other checks, our DFT code's and VASP's sizes differed by over a quarter at 3 of 36 sites of Pd and 12 of 55 of Pt.", "At Pd1, Pd2, Ag1 and Ag2, a coarser mesh of k-points may change the gradient by up to a quarter, or by 0.04 × 10²¹ V/m² where it is small."]}, "run_times": {"this_property": ["Our DFT code, r²SCAN single point with electric field gradients, 2 runs (8 atoms): 23 s (1,728 k-points) and 35 s (3,456 k-points) on 16 vCPUs (AMD EPYC).", "Our DFT code, r²SCAN single point (8 atoms, 800 k-points): 44 s on 4 vCPUs (AMD EPYC).", "Together these used 18 vCPU-minutes."]}}